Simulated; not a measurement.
{"formula": "TaPd2Au2", "space_group": "C2/m", "property": "optical response and colour of a metal", "method": {"name": "r²SCAN", "program": "dft", "known_error": "In our tests on 21 metals, its reflectance near 633 nm missed the measured one by 4 percentage points in the median, but by 19 to 28 in copper, TiN and AuAl₂, and in an earlier test by 38 in VN."}, "notes": ["The spectrum is that of independent particles, without local fields or spin–orbit coupling. The free electrons' damping isn't calculated, but taken as 0.1 eV. The transitions between bands are smeared by 0.1 eV, and their lifetimes, which would smooth peaks and dips, are left out.", "A reflectance is a flat surface's at normal incidence, and the colour is that of its mirror reflection in daylight. They and ε are means over polarisations. The film is free-standing and has that mean ε, and the sunlight is AM1.5G. The sphere is far smaller than the wavelength, and a value for a range is a mean over photon energy. The dip is the lowest clear local minimum from 390 to 750 nm, and its place is only rough.", "r²SCAN puts the filled d bands of Au too high, so any transitions from them begin too low, in a true metal by some tenths of an eV.", "The lowest plasmon is taken as the first energy at which ε₁ rises through zero with an ε₂ under 2, or under 5 if that zero is sharp. The strongest peak of energy loss can lie far higher. Over 8 eV ε₁ often grazes zero, so the plasmon can be many eV wide, and another zero could have counted. Its energy hasn't been tested against measurement."], "values": {"unscreened_plasma_energy_of_free_electrons_eV": 3.7, "least_unscreened_plasma_energy_over_polarisations_eV": 3.34, "polarisation_of_plasmon_and_onset": "in the direction in which the crystal conducts best", "lowest_plasmon_eV": 21.81, "interband_onset_eV": null, "reflectance_percent": {"450 nm": 51, "550 nm": 54, "633 nm": 55, "650 nm": 56}, "permittivity_at_633_nm": {"ε1": 7.3, "ε2": 27}, "dip_in_reflectance": {"wavelength_nm": 460, "reflectance_percent": 51}, "interband_ε2": {"0.5 eV": 16, "0.75 eV": 19, "1 eV": 21, "1.25 eV": 31, "1.5 eV": 34, "2 eV": 26, "3 eV": 22, "5 eV": 8.0}, "colour_CIELAB": {"L*": 79, "a*": 0, "b*": 3, "C*": 3}, "sunlight_absorbed_by_an_opaque_piece_percent": 45, "daylight_through_a_10_nm_film_percent": 17, "width_of_hyperbolic_range_eV": 0.0, "absorption_of_a_small_sphere_in_water_um2_per_um3": {"400 to 700 nm": 9.8, "700 to 1350 nm": 3.1}, "mean_interband_ε2_from_800_to_2500_nm": 25}, "structure": {"cell": {"a": 8.926, "b": 3.925, "c": 6.365, "beta": 133.85}, "sites": [["Ta", "2a", 0, 0, 0], ["Pd", "4i", 0.3963, 0, 0.186], ["Au", "4i", 0.2021, 0, 0.6026]], "relaxed_in": "r²SCAN", "starting_structure": "a calculated one from the Alexandria database"}, "ground_state": {"method": "r²SCAN", "program": "dft", "energy_above_hull_meV_per_atom": 0, "magnetic_order": "none"}, "notes_on_the_results": {"notes": ["The free electrons' plasma energy is 3.70 eV (4.1 along b, 3.6 nearly perpendicular to the ab plane and 3.3 at 7° from a). The plasmon is given for light polarised in the direction in which the crystal conducts best. That polarisation's ε₁ first rises through zero at 0.59 eV, but with an ε₂ of 25 that is too damped to count as a plasmon. The lowest zero that is sharp, or has little loss, is the plasmon at 21.81 eV.", "Up to 8 eV, the mean ε₂ of the transitions between bands has a local peak of 35 at 1.4 eV. For light polarised in the direction in which the crystal conducts best, the ε₂ of the transitions between bands is already over 1 at 0.3 eV, the lowest energy that is looked at, so no onset is given. A clear window, in which it stays under 1 just above the plasmon, is looked for only where the plasmon lies under 5 eV.", "At 633 nm, depending on the polarisation, the reflectance runs from 53 to 59%, a contrast of 5 points by the unrounded values.", "The absorption of a small sphere of it in water has no strong, clear peak between 0.5 and 5 eV, but rises to 62 μm² per μm³ by 5 eV. The sphere's plasmon needs ε₁ near −3.5 and a small ε₂.", "From 3.09 eV to 3.64 eV, ε₁ is negative for one polarisation and positive for another, and that is the widest of several such stretches. But to count as hyperbolic it has to be larger in size than ε₂ in both, and no such range is 0.05 eV wide. Within that stretch it comes nearest at 3.33 eV, where ε is −2.6 + 21i nearly perpendicular to the ab plane and 3.6 + 28i at 3° from a."]}, "run_times": {"this_property": ["r²SCAN single point with independent-particle optics (5 atoms, 768 k-points, 384-point k-mesh for the optics, 84 bands, k·p interpolation between the k-points): 4.0 min on 4 vCPUs (AMD EPYC)."]}}